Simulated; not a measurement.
{"formula": "BiRhO3", "space_group": "Pnma", "property": "Seebeck coefficient against doping and temperature", "of": {"carriers": "electrons"}, "method": {"name": "Boltzmann equation at a constant relaxation time, on r²SCAN's bands with spin–orbit coupling", "program": "The DFT code and BoltzTraP2 26.3.1", "known_error": "In our tests on 18 doped crystals with gaps under 1 eV in r²SCAN, it missed 76 measured coefficients by 24 μV/K in the median, and nine in ten by under 100."}, "notes": ["BoltzTraP2 interpolated the bands from 261 k-points that symmetry leaves distinct, and misses further points near the edges by about 1 meV.", "Each mass is that of one parabolic band with as many electrons and the same conductivity or Seebeck coefficient. Those are of the electrons alone, and count the undoped crystal's own among them.", "The values without an axis are for grains of all orientations side by side.", "While one sign of carrier conducts, the coefficient depends on how the relaxation time changes with energy, and not on its length. The second set of values has scattering in proportion to the density of states, which in doped crystals missed measurements by more, nearly always falling short, and sometimes had the wrong sign.", "Doping only moves the Fermi level in the static crystal's bands, which is crude at 10²¹ per cm³. Phonon drag and polarons are left out, and whether the crystal can be so doped or so heated isn't calculated.", "The remaining notes are on the crystal's structure and ground state.", "A real form can lie above another if it is made at high pressure or temperature. DFT can also misrank two forms, as r²SCAN puts rutile above anatase, and hcp Co above bcc."], "caution": "Some of these results are doubtful; see the notes after them.", "structure": {"cell": {"a": 5.853, "b": 7.756, "c": 5.361}, "sites": [["Bi", "4c", 0.0632, 0.25, 0.4846], ["Rh", "4a", 0, 0, 0], ["O", "4c", 0.4589, 0.25, 0.618], ["O", "8d", 0.1865, 0.5428, 0.6723]], "relaxed_in": "r²SCAN", "starting_structure": "a calculated one from the Materials Project"}, "values": {"net_doping_per_cm3": [1e+18, 1e+19, 1e+20, 1e+21], "seebeck_coefficient_microvolt_per_K": {"300 K": [-640, -442, -246, -84], "600 K": [-208, -500, -335, -158], "900 K": [-78, -164, -358, -206]}, "seebeck_coefficient_with_scattering_by_density_of_states_microvolt_per_K": {"300 K": [-612, -414, -222, -40], "600 K": [-361, -465, -283, -93], "900 K": [-193, -248, -310, -142]}, "seebeck_coefficient_by_axis_microvolt_per_K": {"a": {"300 K": [-643, -445, -249, -82], "600 K": [-330, -507, -330, -148], "900 K": [-166, -239, -359, -195]}, "b": {"300 K": [-618, -420, -227, -104], "600 K": [75, -477, -351, -188], "900 K": [107, 11, -350, -230]}, "c": {"300 K": [-646, -448, -251, -78], "600 K": [-243, -503, -333, -156], "900 K": [-114, -196, -363, -207]}}, "conductivity_over_relaxation_time_1e18_per_ohm_m_s": {"300 K": [0.015, 0.15, 1.5, 16], "600 K": [0.047, 0.16, 1.5, 15], "900 K": [0.54, 0.57, 1.6, 14]}, "conductivity_over_relaxation_time_by_axis_1e18_per_ohm_m_s": {"a": {"300 K": [0.022, 0.22, 2.2, 24], "600 K": [0.063, 0.23, 2.2, 22], "900 K": [0.67, 0.74, 2.2, 20]}, "b": {"300 K": [0.0075, 0.074, 0.72, 6.8], "600 K": [0.033, 0.078, 0.73, 7.8], "900 K": [0.42, 0.41, 0.87, 8.2]}, "c": {"300 K": [0.015, 0.15, 1.5, 16], "600 K": [0.046, 0.16, 1.5, 15], "900 K": [0.51, 0.55, 1.6, 14]}}, "undoped_seebeck_coefficient_microvolt_per_K": {"300 K": 66, "600 K": -26, "900 K": -68}, "undoped_seebeck_coefficient_with_scattering_by_density_of_states_microvolt_per_K": {"300 K": -272, "600 K": -238, "900 K": -186}, "undoped_seebeck_coefficient_by_axis_microvolt_per_K": {"a": {"300 K": -231, "600 K": -176, "900 K": -157}, "b": {"300 K": 540, "600 K": 260, "900 K": 117}, "c": {"300 K": 17, "600 K": -67, "900 K": -104}}, "undoped_conductivity_over_relaxation_time_1e18_per_ohm_m_s": {"300 K": 4.7e-05, "600 K": 0.044, "900 K": 0.53}, "undoped_conductivity_over_relaxation_time_by_axis_1e18_per_ohm_m_s": {"a": {"300 K": 5.6e-05, "600 K": 0.055, "900 K": 0.67}, "b": {"300 K": 4e-05, "600 K": 0.035, "900 K": 0.42}, "c": {"300 K": 4.5e-05, "600 K": 0.042, "900 K": 0.51}}, "undoped_carriers_of_each_sign_per_cm3": {"300 K": 1600000000000000.0, "600 K": 1.6e+18, "900 K": 2.1e+19}, "fermi_level_above_the_conduction_band_bottom_eV": {"300 K": [-0.13, -0.07, -0.01, 0.12], "600 K": [-0.27, -0.19, -0.07, 0.09], "900 K": [-0.28, -0.26, -0.15, 0.05]}, "conductivity_mass_in_electron_masses": {"300 K": [1.9, 1.9, 1.9, 1.8], "600 K": [1.9, 1.9, 1.9, 1.9], "900 K": [1.9, 1.9, 1.9, 2.0]}, "seebeck_mass_in_electron_masses": {"300 K": [3.1, 3.1, 3.0, 2.9], "600 K": [3.1, 3.1, 3.1, 3.3], "900 K": [3.3, 3.3, 3.3, 3.4]}, "highest_power_factor_over_relaxation_time_1e10_W_per_m_K2_s": {"300 K": 11, "600 K": 37, "900 K": 60}, "doping_at_that_power_factor_per_cm3": {"300 K": 4e+20, "600 K": 1e+21, "900 K": 1e+21}, "seebeck_coefficient_at_that_power_factor_microvolt_per_K": {"300 K": -140, "600 K": -158, "900 K": -206}, "gap_of_these_bands_eV": 0.61}, "ground_state": {"method": "r²SCAN", "program": "dft", "energy_above_hull_meV_per_atom": 26, "magnetic_order": "none"}, "notes_on_the_results": {"notes": ["The undoped crystal's own electrons and holes change the coefficient by 10 μV/K or more up to 10¹⁹ per cm³ at 600 K and up to 10²⁰ at 900 K, and the second set's often at heavier doping and lower temperature too. Those values hang on the gap, and on giving electrons and holes the same relaxation time. r²SCAN usually makes a gap too narrow. HSE06 gives these bands a gap of 1.65 eV.", "The bands have a gap of 0.61 eV, against a gap of 0.64 eV without spin–orbit coupling.", "Within 0.3 eV of their bottom, the conduction bands have minima at a point near k = (0, 0.27, 0) (2 valleys), at the zone-boundary point k = (0.5, 0, 0.5) (one valley, shared by 2 bands, 0.14 eV higher) and at Γ (one valley, 0.18 eV higher). Here k is in the reciprocal axes of the conventional cell. Valleys with a barrier of under 15 meV between them count as one.", "The undoped values hang on the gap, and the coefficient above all on the assumption that electrons and holes have the same relaxation time. At 300 K the two sets disagree even in its sign, so the bands alone don't settle it. At 300 K they hold only for a perfect crystal, since a real one's defects can outnumber so few carriers. At 300 K the coefficient can be tens of μV/K off, since the sums count no state over 18 kT from the Fermi level.", "The highest power factor is sought among the dopings of 10¹⁷ to 10²¹ per cm³ that give the coefficient the carriers' own sign, and leave the Fermi level within 0.5 eV of the gap. At 600 and 900 K it is still rising at one of those limits.", "The remaining notes are on the crystal's structure and ground state.", "Another structure of this formula, one built by analogy with a form of CaRhO₃, in space group Cmcm, lies 25 meV per atom below the crystal.", "In our tests on compounds of Rh, Ir, Pd, Pt or Au with oxygen or a halogen, so narrow a gap in r²SCAN was typically 45 to 65% narrower than HSE06's, which may itself be too wide."]}, "run_times": {"this_property": ["r²SCAN+SOC single point with band energies, 4 runs (20 atoms, 72 k-points): from 27 s (bands at 43 k-points) to 58 s (bands at 110 k-points) on 16 vCPUs (AMD EPYC), summing to 2.9 min.", "BoltzTraP2, band interpolation and Boltzmann transport (20 atoms, 18 bands, 261 irreducible k-points): 8 s on 4 vCPUs (AMD EPYC).", "BoltzTraP2, band interpolation and search for valleys (20 atoms, 18 bands, 261 irreducible k-points): 3 s on 4 vCPUs (AMD EPYC).", "Together these used 47 vCPU-minutes."]}}